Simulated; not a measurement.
{"formula": "Li4AlCr3O8", "space_group": "P2/m", "property": "magnetic ordering temperature, exchange couplings and magnons", "method": {"name": "r²SCAN linear response, with a classical Monte Carlo", "program": "The DFT code and UppASD 6.0.2"}, "notes": ["The spins are turned slightly, with all the electrons free to relax, and the energy is mapped on E = −Σ J e·e over pairs of unit vectors, so a positive J favours parallel spins.", "The magnons are from linear spin-wave theory without anisotropy.", "The response leaves out the U with which the crystal was relaxed.", "The Curie–Weiss temperature is much rougher than an ordering temperature, and can have the wrong sign where couplings compete.", "A coupling's neighbours are the number of such pairs that an atom of its first site has, on average.", "With the same couplings, quantum spins S would have mean-field and Curie–Weiss temperatures (S + 1)/S times as large as these classical ones.", "An element's sites are numbered as they come in the structure.", "The remaining notes are on the crystal's structure and ground state.", "In our tests on oxides, the gap in r²SCAN with a U missed measured ones by 0.5 eV on average, and was about as often too wide as too narrow.", "r²SCAN+U can choose the wrong magnetic order, or give one to a crystal that really has none."], "caution": "Some of these results are doubtful; see the notes after them.", "structure": {"cell": {"a": 4.974, "b": 5.764, "c": 5.053, "beta": 109.14}, "sites": [["Li", "1a", 0, 0, 0], ["Li", "1b", 0, 0.5, 0], ["Li", "2j", 0.5, 0.2469, 0], ["Al", "1g", 0.5, 0, 0.5], ["Cr", "1h", 0.5, 0.5, 0.5], ["Cr", "2k", 0, 0.2475, 0.5], ["O", "2m", 0.2536, 0, 0.7217], ["O", "2n", 0.2396, 0.5, 0.7287], ["O", "4o", 0.2651, 0.241, 0.2778]], "relaxed_in": "r²SCAN+U (U = 1 eV on Cr)", "starting_structure": "a calculated one from the Materials Project"}, "values": {"neel_temperature_K": 99, "mean_field_temperature_K": 241, "curie_weiss_temperature_K": -300, "model_keeps_the_order": true, "magnon_bandwidth_meV": 53, "fastest_magnon_speed_km_per_s": 15, "slowest_magnon_speed_km_per_s": 1.9, "mean_spins_with_what_they_induce_μB": {"Cr1": 2.91, "Cr2": 2.93}, "chief_couplings": [{"pair": "Cr2–Cr2", "distance_Å": 2.85, "neighbours": 1, "spins": "opposed", "J_meV": -24.4}, {"pair": "Cr2–Cr2", "distance_Å": 2.91, "neighbours": 1, "spins": "parallel", "J_meV": -10.8}, {"pair": "Cr2–Cr2", "distance_Å": 5.81, "neighbours": 4, "spins": "half opposed", "J_meV": -0.13}, {"pair": "Cr1–Cr2", "distance_Å": 2.88, "neighbours": 4, "spins": "opposed", "J_meV": -19.2}]}, "ground_state": {"method": "r²SCAN+U", "program": "dft", "energy_above_hull_meV_per_atom": 2, "magnetic_order": "antiferromagnetic"}, "notes_on_the_results": {"notes": ["In this calculation it is an insulator.", "All of one atom's couplings add up to: Cr1 +77.6, Cr2 +52.6 meV. In such a sum each counts as positive where it favours this order. The model fades them out between 7 and 14 Å, and each sum is of the faded ones, though the chief couplings are given whole. In the model, parallel spins lie 69 meV per spin above this order, with the structure held.", "In the model this order is stable against every small turn, so no spiral, canting or other order lies lower.", "In one direction its order has next to no stiffness, since its layers or chains are hardly coupled or since couplings cancel, and a lone layer or chain of such spins never quite orders. So the Monte Carlo's figure is only an estimate: the temperature at which the order spreads across the finite sample that was simulated, or across one of its layers. Whether and where the real crystal orders would depend on its anisotropy and on quantum fluctuations, which are left out.", "The response is on a k-mesh of 75 points, with a smearing of 0.05 eV.", "For Cr, Mn, Fe and Ni, r²SCAN's couplings are usually too strong (judging by Alaei et al., arXiv:2504.15764). Classical spins order too low, which partly hides that in the temperature."]}, "run_times": {"this_property": ["r²SCAN single point (32 atoms, 75 k-points, spin-polarised, light settings): 6 s on 16 vCPUs (AMD EPYC).", "r²SCAN single point with exchange couplings (32 atoms, 75 k-points, spin-polarised): 4.1 min on 16 vCPUs (Intel Xeon).", "UppASD, classical Heisenberg Monte Carlo temperature scan with the model's ground state and spin waves (6 spins and 742 couplings per cell, supercells of some thousands of spins): 5.6 min on 2 vCPUs (AMD EPYC).", "Together these used 78 vCPU-minutes."]}}